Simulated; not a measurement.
{"title": "Selective deposition: a molecule's loss from a full layer of Hacac [acetylacetone (enol)] on hydroxylated monoclinic ZrO₂(-111), with 4.5 bridging OH per nm², by H₂O [water]", "notation": "A star marks what is bound to the surface. Where an atom or a bond is called the face's, it may be the layer's.", "scope": "Only a few sorts of loss were searched, and “the by-product” is whatever leaves the layer. No other isomer of what leaves was searched.", "series": [{"series": "Selective deposition: a molecule's loss from a layer of Hacac [acetylacetone (enol)] on each surface, by H₂O [water]", "what_changes": "the surface"}, {"series": "Selective deposition: a molecule's loss from a layer of each inhibitor on hydroxylated monoclinic ZrO₂(-111), with 4.5 bridging OH per nm², by H₂O [water]", "what_changes": "the inhibitor"}, {"series": "Selective deposition: a molecule's loss from a layer of Hacac [acetylacetone (enol)] on hydroxylated monoclinic ZrO₂(-111), with 4.5 bridging OH per nm², by each co-reactant", "what_changes": "the co-reactant"}], "method": {"slab": "The slab was cut from the bulk crystal, with 3 trilayers, of which the lowest is held. Water was split on it, at places that were sought with the learned potential PET-MAD and ranked in r²SCAN+rVV10. Its back has the same ending, which is held too. It carries a layer of C₅H₇O₂ from Hacac, held by O–Zr bonds, in place of some of the face's OH (Hacac + OH* → C₅H₇O₂* + H₂O), with 4 in the cell, or 3.0 per nm². Learned potentials proposed that packing, and it's full by our own criterion. For each sort of loss up to three molecules were tried, from the half that the potential finds better held (or the nearest pairs, for a disulfide), and the easiest is given. A weaker one may go sooner, and the last ones later. For this record DFT relaxed all but the 45 held atoms of the slab's 174 (Zr₃₆C₂₀H₃₆O₈₂), in a periodic cell of 11.97 by 12.18 Å at 114° (1.33 nm²) that is 30 Å high.", "dft": "Plane-wave PAW DFT, with a cutoff of 540 eV (around which the plane waves fade out), the Γ point alone, Gaussian smearing of 0.01 eV and a dipole correction. Each gas is one molecule in a box, at the same cutoff. Structures were converged on r²SCAN+rVV10's own forces, to 0.03 eV/Å unless a doubt says otherwise, by our optimiser, in which a learned potential only chooses the next point. Each energy is then a single point with a search for lower electronic states, magnetic ones included. The values in HSE06-D3(BJ), optB88-vdW, rev-vdW-DF2 and ωB97M-V are such single points on r²SCAN+rVV10's structures, and not those methods' own minima or saddles.", "search_for_poses": "The bound state is the lowest unreacted one that the searches for reactions met, so only places near the reacting sites were tried.", "search_for_reactions": "The sorts of reaction were chosen by rule, from the molecule's groups and the face's sites. Each was searched with the potential PET-MAD (PET-MAD-S 1.6, learned from r²SCAN without spin), with D3(BJ) added, from many docked starts at a few sites of each kind, by climbing from half-made bonds and by driving them. DFT followed the likeliest paths of the likeliest sorts, going by their tops and by how firmly their products are held. A product is its own path's, where one was joined, and a lower one may lie at another site. A saddle has a negative curvature in DFT, and was followed down on both sides. No barrier was searched for between the gas, the bound state and a path's own start. A lower path, or another reaction altogether, may exist.", "warnings": "The optimiser's points go through the program's interface for dynamics, which can warn of a trajectory's energy whenever the search jumps to an unrelated structure. A real change of electronic state at a given structure shows against its single point, and is then listed as a doubt.", "states": "All of these are r²SCAN+rVV10's, unless a key names another method. An atom's number is its place in the cell, and a bonded neighbour is any atom within about 1.3 times the sum of the covalent radii, which at a saddle can be a mere contact. An imaginary wavenumber is from DFT's curvature along a direction that the optimiser's model gave, so its size is a lower limit. A slab's gap and edges are those of the whole thin slab at its k-points, surface states and underside included, so they aren't the material's own. Where a molecule has no bound empty level, its LUMO is a state of its box. The dipole is the whole cell's, and is positive where its positive end is on top. Lists of vibrations hold the other atoms still, and so can give a smaller imaginary one. Positions are those of the molecule and the atoms that hold it, with the vacuum along +z."}, "known_errors": ["This method's transition states missed our check against measurements: r²SCAN+rVV10 put 18 of 19, mostly of small molecules on silicon and metals, lower against the gas than experiments do, and was off by 0.38 eV on average (76% of their mean size, or 3.7 decades in a rate at 250 °C), and rev-vdW-DF2 by 0.30 eV (59%). A second check judged r²SCAN+rVV10's mean errors by pass marks that we fixed beforehand. Its measurements are mostly of small molecules, and its desorptions mostly of weakly bound ones, near 200 K. The 55 free-energy barriers to desorption from metals were 22% off, mostly too high, which passes, but is no better than guessing one value for all (rev-vdW-DF2 was 30% off, mostly too low, and misses). Without Au and Ag r²SCAN+rVV10's error is 32%, which would miss. The 31 on bare oxides and graphite were 18% off, which passes (rev-vdW-DF2 was 29% off, and misses). The 20 prefactors of desorption were 1.5 decades off, mostly too high, which only just passes, but is no better than guessing one value for all. The 16 free-energy barriers to a first reaction on metals were 26% off, mostly too low, which misses (rev-vdW-DF2 was 26% off, mostly too low, and misses). The 14 free-energy barriers to a layer's decomposition on metals were 51% off, mostly too high, which misses, and is no better than guessing one value for all (rev-vdW-DF2 was 50% off, and misses). The worst was four times too high, in a perfect layer that left its fragments no free site, and 3 more layers gave no value. The 10 chances that a precursor reacts at a collision were 4.2 decades off, too high in 8, which misses, and is no better than guessing one value for all (rev-vdW-DF2 was 4.0 decades off, too high in 8, and misses). About half of those references are our estimates from the dose that saturates a face, whereas the calculation is for its best site. The 12 chances that H₂ or CH₄ reacts at a collision with a metal were 1.6 decades off, too high in 12, which passes (rev-vdW-DF2 was 1.0 decades off, too high in 10, and passes). The 43 full layers' densities were 27% off, which misses. On metals the outcome was right for 42 of 43 molecules that react on heating, and 18 of 27 that leave whole, which misses. Another 5 of its slowest cases hadn't ended. No rate was checked for a precursor of Mo, Ru or Hf, on a native oxide, or for any precursor on a layer.", "Outside the rates, energies are electronic ones, extrapolated to no smearing, with no zero-point, thermal or entropy terms and no spin–orbit coupling. They hold for this slab and coverage, and the slab's size wasn't varied for this case.", "The layer is one small, perfect patch, and its neighbours' rearranging adds noise to every energy. A molecule beside a gap, a step or an earlier loss may go much sooner. One that has made further bonds to the face or to its neighbours, which this layer leaves out, may go much later.", "These are calculated steps on ideal slabs, and no forecast of whether or where a film grows, even where the methods agree. A rule that we built on such steps called 22 of 50 published cases of selective deposition rightly (44%), where always saying “no selectivity” gets 25."], "doubts": ["Some of these results are doubtful; see the notes after them."], "binding": {"value": {"quantity": "adsorption energy, which is negative where it binds. With its sign turned it's the barrier to desorption, if none lies in the way of adsorption", "eV": {"r²SCAN+rVV10": -0.88, "HSE06-D3(BJ)": -0.75, "optB88-vdW": -0.78, "rev-vdW-DF2": -0.73, "ωB97M-V": -0.85}, "agreement": "The slab's 5 methods with dispersion agree on the sign, and span 0.15 eV, or 17% of r²SCAN+rVV10's value."}, "held_by": "1 bond between its O and the face's Zr and 2 hydrogen bonds between its H and the face's O", "shortest_distances_Å": {"its O to the face's Zr": 2.36, "its H to the face's O": 1.82}, "states": {"the surface alone": {"bonded_neighbours_Å": {"Zr102": "O81 1.98, O96 2.08, O108 2.09, O114 2.11, O111 2.20, O88 2.26"}, "bader_charges_e": {"Zr102": 2.63}, "gap_eV": {"r²SCAN+rVV10": 3.21, "HSE06-D3(BJ)": 4.07}, "band_edges_from_the_vacuum_eV": {"r²SCAN+rVV10": {"highest_filled": -4.96, "lowest_empty": -1.75}, "HSE06-D3(BJ)": {"highest_filled": -5.42, "lowest_empty": -1.35}}, "dipole_e_Å": 0.89}, "the free molecule": {"bonded_neighbours_Å": {"O175": "H176 0.96, H177 0.96", "H176": "O175 0.96"}, "bader_charges_e": {"O175": -1.13, "H176": 0.57}, "homo_lumo_gap_eV": {"r²SCAN+rVV10": 7.22, "HSE06-D3(BJ)": 7.97}}, "the bound molecule": {"bonded_neighbours_Å": {"Zr102": "O81 2.04, O108 2.10, O114 2.11, O96 2.11, O111 2.24, O88 2.28, O175 2.36", "O175": "H177 0.98, H176 0.98, Zr102 2.36", "H176": "O175 0.98"}, "bader_charges_e": {"Zr102": 2.68, "O175": -1.24, "H176": 0.62, "sum over the atoms from the gas": 0.01}, "gap_eV": {"r²SCAN+rVV10": 3.11, "HSE06-D3(BJ)": 3.96}, "dipole_e_Å": 0.96}}, "vibrations": {"method": "r²SCAN+rVV10, harmonic, with imaginary wavenumbers written as negative", "moving_atoms": "H3O3", "zero_point_energy_less_the_reactants_eV": 0.13, "wavenumbers_per_cm": [3857, 3537, 3508, 1623, 968, 851, 803, 675, 468, 450, 424, 373, 351, 333, 284, 228, 205, 168]}, "positions_Å": "O81 -1.12 6.60 12.45; O88 -3.21 7.47 13.67; O96 0.91 7.58 14.13; Zr102 -1.10 7.03 14.44; O108 -1.59 9.03 14.86; O111 0.14 5.19 14.73; O114 -2.36 5.46 15.08; O175 -0.35 7.42 16.65; H176 -0.12 8.36 16.52; H177 0.53 6.98 16.65"}, "reactions": [{"sort": "the group's replacement by the co-reactant", "equation": "C₅H₇O₂* + H₂O → Hacac + OH*", "outcome": "DFT joined no sound path from the reactants to the product. A further search near the proposed top found a saddle.", "values": [{"quantity": "barrier, from the bound molecule to the highest saddle", "eV": {"r²SCAN+rVV10": 1.53, "HSE06-D3(BJ)": 1.57, "optB88-vdW": 1.44, "rev-vdW-DF2": 1.43, "ωB97M-V": 1.58}, "agreement": "The slab's 5 methods with dispersion span 0.15 eV, or 10% of r²SCAN+rVV10's value."}, {"quantity": "energy of the highest saddle, from the reactants apart", "eV": {"r²SCAN+rVV10": 0.65, "HSE06-D3(BJ)": 0.82, "optB88-vdW": 0.66, "rev-vdW-DF2": 0.7, "ωB97M-V": 0.74}, "agreement": "The slab's 5 methods with dispersion agree on the sign, and span 0.17 eV, or 26% of r²SCAN+rVV10's value."}, {"quantity": "reaction energy with the by-product in the gas, from the reactants apart", "eV": {"r²SCAN+rVV10": 0.95, "HSE06-D3(BJ)": 0.99, "optB88-vdW": 1.0, "rev-vdW-DF2": 0.74, "ωB97M-V": 1.18}, "agreement": "The slab's 5 methods with dispersion agree on the sign, and span 0.44 eV, or 46% of r²SCAN+rVV10's value."}], "states": [{"state": "the saddle", "lengths_Å": {"H176–O153": 0.98, "O175–Zr99": 2.08, "O175–H176": 2.11, "O149–Zr104": 2.34, "O153–Zr99": 3.2}, "imaginary_wavenumber_per_cm": 321, "bonded_neighbours_Å": {"Zr99": "O175 2.08, O90 2.11, O111 2.11, O106 2.16, O96 2.17, O87 2.23, O78 2.31", "Zr104": "O83 2.05, O106 2.12, O113 2.16, O109 2.17, O87 2.18, O149 2.34, O167 2.40", "O149": "C148 1.24, Zr104 2.34", "O153": "H176 0.98, C151 1.31", "O175": "H177 0.97, Zr99 2.08", "H176": "O153 0.98"}, "bader_charges_e": {"Zr99": 2.67, "Zr104": 2.71, "O149": -1.25, "O153": -1.2, "O175": -1.26, "H176": 0.63}, "gap_eV": {"r²SCAN+rVV10": 3.03, "HSE06-D3(BJ)": 3.89}, "dipole_e_Å": 0.99}, {"state": "the surface after the step", "is": "a minimum", "lengths_Å": {"O175–Zr105": 2.38}, "bonded_neighbours_Å": {"Zr98": "O109 2.08, O94 2.15, O88 2.16, O108 2.19, O85 2.19, O175 2.20, O76 2.28", "Zr105": "O84 2.09, O85 2.13, O112 2.15, O110 2.15, O115 2.20, O108 2.22, O175 2.38", "O175": "H177 0.96, Zr98 2.20, Zr105 2.38"}, "bader_charges_e": {"Zr98": 2.67, "Zr105": 2.7, "O175": -1.26}, "gap_eV": {"r²SCAN+rVV10": 3.27, "HSE06-D3(BJ)": 4.15}, "band_edges_from_the_vacuum_eV": {"r²SCAN+rVV10": {"highest_filled": -5.27, "lowest_empty": -1.99}, "HSE06-D3(BJ)": {"highest_filled": -5.76, "lowest_empty": -1.6}}, "dipole_e_Å": 0.71, "other_bonds_since_the_reactants": "Zr98–O175 formed"}], "vibrations_at_its_top": {"method": "r²SCAN+rVV10, harmonic, with imaginary wavenumbers written as negative", "note": "The whole molecule that moves in these is another of the layer's. Of the one that reacts, only the atoms at or beside its changing bonds move.", "moving_atoms": "C5H10O6", "zero_point_energy_less_the_reactants_eV": 0.12}, "positions_Å": {"the surface after the step": "O78 1.66 5.71 12.10; O83 6.15 6.55 13.21; O87 3.27 7.40 13.48; O90 2.44 3.74 13.69; O96 0.94 7.57 14.47; Zr98 8.43 9.47 14.34; Zr99 2.07 5.75 14.29; Zr104 5.02 7.32 14.75; Zr105 -0.70 10.98 14.76; O106 4.09 5.37 14.74; O109 6.50 8.89 14.86; O111 0.09 5.13 14.58; O113 3.97 9.21 15.08; C148 3.74 7.93 17.68; O149 4.42 7.28 16.84; C151 1.60 6.71 17.32; O153 2.06 5.90 16.47; O167 6.74 6.12 15.79; O175 9.31 10.55 16.04; H177 8.85 11.33 16.39"}}], "rates": {"about": "Rates are by transition-state theory, from each named method's energies on r²SCAN+rVV10's structures, with a value for each temperature. The spread is the range of the methods' logarithms. rev-vdW-DF2 and optB88-vdW are close kin, so their agreement shows little. Gases are ideal, with their translation, rigid rotation, symmetry number and spin. Calculated vibrations are r²SCAN+rVV10's harmonic ones, of the whole molecule and of the surface's light atoms that it engages. A small imaginary one counts as real, and any under 50 cm⁻¹ is raised to that. Every site is taken to cover 0.2 nm², to match the calculated one, to ignore its neighbours and to trap each molecule that strikes it while it's empty. Desorption follows from that by detailed balance. “At once” marks a constant over kT/h, about 10¹³ s⁻¹, where this theory fails and no spread is given. A reaction's rate is how fast an unreacted site is converted for good, if that were its only reaction. A layer's group that leaves as a molecule counts as lost only once it's in the gas. The rate includes the wait for a molecule, so it can't exceed the collisions, and methods that all reach that limit may still differ on the barrier. Tunnelling, other conformers and a weakly bound molecule's free gliding are left out, so the spread isn't the whole error. These are single steps on an ideal face, and not rates of growth.", "celsius": [150, 250, 350, 450], "gas_pressure_Pa": 10, "log10_collisions_with_a_site_per_second": [4.8, 4.7, 4.7, 4.7], "the_whole_molecule": {"vibrations": "calculated", "entropy_of_adsorption_J_per_mol_K_at_250_C_and_1_bar": -157, "desorption": {"log10_prefactor_per_second_at_250_C": 16.7, "arrhenius_activation_energy_eV_at_250_C": {"r²SCAN+rVV10": 0.77, "rev-vdW-DF2": 0.62, "optB88-vdW": 0.67, "HSE06-D3(BJ)": 0.64, "ωB97M-V": 0.73}, "log10_rate_constant_per_second": {"r²SCAN+rVV10": [7.6, 9.3, 10.5, 11.3], "rev-vdW-DF2": [9.4, 10.8, 11.7, 12.4], "optB88-vdW": [8.7, 10.3, 11.3, 12.0], "HSE06-D3(BJ)": [9.1, 10.6, 11.5, 12.2], "ωB97M-V": [8.0, 9.6, 10.8, 11.6], "spread": [1.8, 1.5, 1.2, 1.1]}}, "log10_share_of_sites_taken_if_it_did_not_react": {"r²SCAN+rVV10": [-2.8, -4.6, -5.8, -6.7], "rev-vdW-DF2": [-4.6, -6.0, -7.0, -7.7], "optB88-vdW": [-4.0, -5.5, -6.6, -7.4], "HSE06-D3(BJ)": [-4.3, -5.8, -6.8, -7.6], "ωB97M-V": [-3.2, -4.9, -6.1, -6.9], "spread": [1.8, 1.4, 1.2, 1.0]}}, "reactions": [{"equation": "C₅H₇O₂* + H₂O → Hacac + OH*", "vibrations": "calculated", "over_its_transition_state_from_the_bound_molecule": {"log10_prefactor_per_second_at_250_C": 12.4, "arrhenius_activation_energy_eV_at_250_C": {"r²SCAN+rVV10": 1.52, "rev-vdW-DF2": 1.42, "optB88-vdW": 1.43, "HSE06-D3(BJ)": 1.56, "ωB97M-V": 1.57}, "log10_rate_constant_per_second": {"r²SCAN+rVV10": [-5.7, -2.2, 0.1, 1.8], "rev-vdW-DF2": [-4.4, -1.2, 1.0, 2.6], "optB88-vdW": [-4.6, -1.3, 0.9, 2.5], "HSE06-D3(BJ)": [-6.2, -2.6, -0.2, 1.5], "ωB97M-V": [-6.3, -2.7, -0.3, 1.5], "spread": [1.9, 1.5, 1.3, 1.1]}}, "log10_chance_that_a_colliding_molecule_reacts_before_it_leaves": {"r²SCAN+rVV10": [-13.2, -11.5, -10.4, -9.5], "rev-vdW-DF2": [-13.8, -12.0, -10.8, -9.8], "optB88-vdW": [-13.3, -11.6, -10.4, -9.6], "HSE06-D3(BJ)": [-15.3, -13.2, -11.8, -10.7], "ωB97M-V": [-14.3, -12.4, -11.1, -10.1], "spread": [2.1, 1.7, 1.4, 1.2]}, "log10_rate_per_site_per_second": {"r²SCAN+rVV10": [-8.4, -6.8, -5.7, -4.8], "rev-vdW-DF2": [-9.0, -7.3, -6.1, -5.2], "optB88-vdW": [-8.6, -6.9, -5.7, -4.9], "HSE06-D3(BJ)": [-10.5, -8.5, -7.1, -6.0], "ωB97M-V": [-9.5, -7.7, -6.4, -5.4], "spread": [2.1, 1.7, 1.4, 1.2]}}]}, "notes_on_the_results": {"doubts": ["Every OH bridges two Zr, whereas half of those on the like face of HfO₂ are terminal, so the two differ in their sites as well as their cation.", "The layer is crowded, in that its weakest molecule gains 0.6 eV less than a lone one in r²SCAN+rVV10. Any one molecule's loss can relieve that, so a fast loss may only thin the layer."]}, "run_times": ["r²SCAN+rVV10 relaxation, with the learned potential PET-MAD choosing the steps, 6 runs (162 to 177 atoms): 87 to 251 s each on 16 vCPUs (AMD EPYC).", "r²SCAN+rVV10 single point, with a search for lower electronic states, 7 runs (162 to 177 atoms): 243 to 511 s each on 16 vCPUs (AMD EPYC, Intel Xeon).", "r²SCAN+rVV10 relaxation of a molecule in the DFT code, with the learned potential PET-MAD choosing the steps, 2 runs (3 to 15 atoms): 14 to 47 s each on 8 vCPUs (AMD EPYC).", "r²SCAN+rVV10 single point of a molecule in the DFT code, with a search for lower electronic states, 2 runs (3 to 15 atoms): 15 to 80 s each on 8 vCPUs (AMD EPYC).", "search for the step's paths with the learned potential PET-MAD and D3(BJ) (177 atoms): 8,040 s on 32 vCPUs (AMD EPYC).", "r²SCAN+rVV10 search for saddles and their ends in the DFT code, with the learned potential PET-MAD choosing the steps (177 atoms): 2,779 s on 16 vCPUs (AMD EPYC).", "search for the lowest product with the learned potential PET-MAD and D3(BJ) (177 atoms): 875 s on 32 vCPUs (AMD EPYC).", "r²SCAN+rVV10 search near a path's top in the DFT code, with the learned potential PET-MAD choosing the steps (177 atoms): 611 s on 16 vCPUs (AMD EPYC).", "rev-vdW-DF2 single point, with a search for lower electronic states, 4 runs (162 to 177 atoms): 87 to 97 s each on 16 vCPUs (AMD EPYC, Intel Xeon).", "optB88-vdW single point, with a search for lower electronic states, 4 runs (162 to 177 atoms): 93 to 104 s each on 16 vCPUs (AMD EPYC, Intel Xeon).", "HSE06-D3(BJ) single point, with a search for lower electronic states, 3 runs (162 to 177 atoms): 20 to 24 s each on one H200.", "ωB97M-V single point, with a search for lower electronic states, 4 runs (162 to 177 atoms): 49 to 64 s each on one H200.", "anneals by molecular dynamics, and relaxations with a learned potential, and not DFT (162 atoms): 43 s on one shared H100.", "rev-vdW-DF2 single point of a molecule in the DFT code, with a search for lower electronic states, 2 runs (3 to 15 atoms): 9 to 66 s each on 8 vCPUs (AMD EPYC, Intel Xeon).", "optB88-vdW single point of a molecule in the DFT code, with a search for lower electronic states, 2 runs (3 to 15 atoms): 16 to 70 s each on 8 vCPUs (AMD EPYC, Intel Xeon).", "HSE06-D3(BJ) single point of a molecule in the DFT code, with a search for lower electronic states, 2 runs (3 to 15 atoms): 10 to 82 s each on 8 vCPUs (AMD EPYC, Intel Xeon).", "ωB97M-V single point of a molecule in the DFT code, with a search for lower electronic states, 2 runs (3 to 15 atoms): 44 to 205 s each on 8 vCPUs (AMD EPYC, Intel Xeon).", "HSE06-D3(BJ) single point, with a search for lower electronic states (174 atoms): 19 s on one H100.", "r²SCAN+rVV10 force constants by finite differences in the DFT code, 8 runs (162 to 177 atoms): 245 to 1,732 s each on 16 vCPUs (AMD EPYC).", "r²SCAN+rVV10 force constants by finite differences in the DFT code, 2 runs (3 to 15 atoms): 57 to 847 s each on 8 vCPUs (AMD EPYC)."]}